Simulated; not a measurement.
{"formula": "Ba2MnWO6", "space_group": "Fm-3m", "property": "lattice thermal conductivity", "of": {"temperature_K": 300}, "method": {"name": "the phonons' Boltzmann equation with three-phonon, four-phonon and isotope scattering but none by spins, and wave-like tunnelling between branches, on forces from r²SCAN+U", "program": "The DFT code, phono3py 4.13 and FourPhonon 1.3, with our own scripts for the force constants", "known_error": "In our test of r²SCAN near 300 K on 44 crystals that are bonded in three dimensions, it lay typically 13% above single crystals' measured values and 50% above polycrystals', and one in ten was off by a factor of 2. None of those was a metal or a magnet, or held hydrogen."}, "notes": ["The conductivity is a mean over directions, for the perfect lattice as it is at 0 K, whether or not that survives to this temperature.", "The force constants were fitted to the forces in 26 randomly displaced supercells, with Born charges found by perturbation theory with PBEsol+U, on the crystal as relaxed in that, with a U of 3.9 eV on Mn and 6.2 eV on W.", "The strongest bonds set the cubic forces' share, which says little of a loosely held atom.", "The carriers' medians are weighted by the heat that each mode carries, and that of the free path needn't be the product of the other two. These medians follow whichever modes still carry the heat, so more scattering can raise them.", "Branches are counted from the lowest at each wavevector.", "The phonons' mesh has 729 wavevectors, and a listed mode's share of the heat is that of all its equivalent wavevectors together. The modes nearest Γ also stand for the longer waves that the mesh misses, so their shares, and those of the lowest frequencies, depend on the mesh.", "Tunnelling between branches is in the conductivity, and is left out of the shares of the heat and of the medians.", "The grains' walls are taken to scatter every phonon.", "The heat capacity and the diffusivity too are the vibrations' alone.", "Wavevectors q are in the reciprocal axes of the conventional cell.", "The values leave out spin–orbit coupling.", "The remaining notes are on the crystal's structure and ground state.", "In our tests on oxides of divalent Mn or Ni, the gap in r²SCAN with a U was mostly too narrow, by up to 1.8 eV.", "r²SCAN+U can choose the wrong magnetic order, or give one to a crystal that really has none."], "structure": {"cell": {"a": 8.223}, "sites": [["Ba", "8c", 0.25, 0.25, 0.25], ["Mn", "4a", 0, 0, 0], ["W", "4b", 0.5, 0.5, 0.5], ["O", "24e", 0.2656, 0, 0]], "relaxed_in": "r²SCAN+U (U = 1.7 eV on Mn and 3 eV on W)", "starting_structure": "a calculated one from the Materials Project"}, "values": {"conductivity_W_per_m_K": 4.3, "isotopically_pure_conductivity_W_per_m_K": 4.3, "conductivity_in_100_nm_grains_W_per_m_K": 3.4, "frequency_below_which_heat_is_carried_in_100_nm_grains_cm-1": {"50%": 93, "90%": 340}, "percent_of_heat_by_the_lowest_three_branches_in_100_nm_grains": 49, "lattice_thermal_diffusivity_mm2_per_s": 1.8, "isochoric_heat_capacity_MJ_per_m3_K": 2.45, "heat_carriers": {"median_free_path_nm": 12, "median_speed_km_per_s": 2.5, "median_lifetime_ps": 5.9, "percent_of_heat_capacity_that_carries_half_the_heat": 1.7}, "frequency_below_which_heat_is_carried_cm-1": {"50%": 77, "90%": 318}, "percent_of_heat_by_frequency_cm-1": {"0 to 50": 32, "50 to 100": 31, "100 to 150": 16, "150 to 200": 5, "200 to 250": 3, "250 to 300": 1, "300 to 350": 4, "350 to 400": 3, "over 400": 4}, "percent_of_heat_by_branch": {"1": 16, "2": 17, "3": 26, "4": 2, "5": 2, "6": 2, "7 to 30": 35}, "modes_that_carry_the_most_heat": [{"branch": 3, "at": "q = (1/9, 1/9, 1/9)", "equivalent_wavevectors": 8, "frequency_cm-1": 44, "speed_km_per_s": 5.4, "lifetime_ps": 20, "percent_of_heat": 9.0}, {"branch": 3, "at": "q = (1/3, 1/9, 1/9)", "equivalent_wavevectors": 24, "frequency_cm-1": 77, "speed_km_per_s": 4.5, "lifetime_ps": 9.3, "percent_of_heat": 5.8}, {"branch": 3, "at": "q = (2/9, 2/9, 0)", "equivalent_wavevectors": 12, "frequency_cm-1": 68, "speed_km_per_s": 4.8, "lifetime_ps": 11, "percent_of_heat": 4.3}, {"branch": 3, "at": "q = (2/9, 0, 0)", "equivalent_wavevectors": 6, "frequency_cm-1": 47, "speed_km_per_s": 5.0, "lifetime_ps": 13, "percent_of_heat": 3.4}, {"branch": 1, "at": "q = (2/9, 0, 0)", "equivalent_wavevectors": 6, "frequency_cm-1": 29, "speed_km_per_s": 3.0, "lifetime_ps": 28, "percent_of_heat": 2.7}, {"branch": 2, "at": "q = (2/9, 0, 0)", "equivalent_wavevectors": 6, "frequency_cm-1": 29, "speed_km_per_s": 3.0, "lifetime_ps": 28, "percent_of_heat": 2.7}, {"branch": 2, "at": "q = (1/9, 1/9, 1/9)", "equivalent_wavevectors": 8, "frequency_cm-1": 23, "speed_km_per_s": 2.8, "lifetime_ps": 22, "percent_of_heat": 2.6}, {"branch": 1, "at": "q = (1/9, 1/9, 1/9)", "equivalent_wavevectors": 8, "frequency_cm-1": 23, "speed_km_per_s": 2.8, "lifetime_ps": 22, "percent_of_heat": 2.6}], "heat_capacity_weighted_anharmonic_linewidth_percent_of_frequency": 2.2, "cubic_forces_at_classical_thermal_displacements_percent_of_harmonic": 17, "four_phonon_percent_of_heat_carrying_phonons_scattering": 13, "tunnelling_percent_of_conductivity": 8}, "ground_state": {"method": "r²SCAN+U", "program": "dft", "energy_above_hull_meV_per_atom": 0, "magnetic_order": "antiferromagnetic"}, "notes_on_the_results": {"notes": ["The forces are those of the antiferromagnetic state that was calculated, at 0 K. Its spins then have less symmetry than the crystal, so the fit averages the force constants over their domains, and misses the harmonic forces by 1.4%. Heat that the spins carry is left out, and so is their scattering of phonons. That scattering would lower the lattice's part, above all where the spins are disordered. In our test at 300 K, MnF₂, MnO and MnTe, and NiO and Fe₂O₃ with a U, came out at 0.7 to 1.4 times their measured conductivities, but Cr₂O₃ at 3.4 times.", "The conductivity would be 17% higher without four-phonon scattering, and unchanged in the relaxation-time approximation.", "Our own correction for the longest sound waves, which phono3py's mesh samples poorly, gives 11% of the conductivity.", "Tunnelling isn't calculated again for the mean values without four-phonon scattering, with one isotope of each element and in grains, but is held at 0.34 W/(m K).", "By the fitted force constants, the lowest optical mode at Γ is 92 cm⁻¹, with 100% of its kinetic energy on O; and the lowest mode of the waves that double the cell, at L, is 74 cm⁻¹, moving the atoms mostly across the wavevector, with 62% of its kinetic energy on Ba and 29% on W.", "A separate calculation of its harmonic spectrum, by frozen waves, found no imaginary mode at its own wavevectors."]}, "run_times": {"this_property": ["Drawing of randomly displaced supercells: 1 s on 4 vCPUs (AMD EPYC).", "r²SCAN+U single point, 11 runs (spin-polarised): from 43 s (60 atoms, 2×2×2 k-mesh) to 3.2 min (100 atoms, 2×2×2 k-mesh) on 4 vCPUs, summing to 18 min.", "r²SCAN+U single point, 6 runs (spin-polarised): from 4 s (80 atoms, 2×2×2 k-mesh) to 4 s (100 atoms, 6 k-points) on one H100 GPU, summing to 23 s.", "r²SCAN+U single point, 13 runs (spin-polarised): from 16 s (100 atoms, 3 k-points) to 46 s (80 atoms, 2×2×2 k-mesh) on 16 vCPUs, summing to 5.8 min.", "PBEsol+U single point, 2 runs (20 atoms, spin-polarised): 19 s (32 k-points) and 39 s (196 k-points) on 4 vCPUs (Intel Xeon).", "PBEsol+U relaxation (20 atoms, 32 k-points, spin-polarised, 5 steps): 18 s on 4 vCPUs (AMD EPYC 9R45).", "PBEsol+U single point with band energies, 2 runs (20 atoms, 196 k-points, spin-polarised): 27 s (bands at 21 k-points) and 41 s (bands at 40 k-points) on 4 vCPUs (Intel Xeon 6975P-C).", "PBEsol+U DFPT permittivity and Born charges with their ground state (20 atoms, 64 k-points, 128-point k-mesh for the field's response in a reduced basis, spin-polarised): 2.2 min on one H100 GPU.", "phono3py and FourPhonon, phonon Boltzmann transport with three-phonon scattering and randomly sampled four-phonon processes, after a fit of force constants to given forces (10 atoms, 729 three-phonon q-points): 45 s on 16 vCPUs (Intel Xeon).", "Together these used 3.1 vCPU-hours and 2.6 min of an H100."]}}